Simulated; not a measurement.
{"subject": "Diffusion of one Ir adatom at a B step (with a triangular microfacet), with Bi in every second site of its edge, of Ir(111)", "series": ["Ir adatoms at a B step (with a triangular microfacet) of Ir(111), with a solute in its edge, in which the solute changes"], "substrate": "The cell has Bi₂Ir₉₄ and one adatom, in 10.84 × 12.72 Å at 90°, and is 24.9 Å high. It was cut from the fcc crystal (a = 3.834 Å in r²SCAN+rVV10), with close-packed rows along x, and its lowest 48 atoms are held. The slab is the vicinal (3 3 2) face, whose straight steps have no kinks and lie only five or six rows apart. The added element's arrangement is a chosen model, and wasn't compared with others, such as mixed, clustered or misfitted ones. The clean slab was relaxed in each semilocal method, also from one random shake, which found nothing lower by over 0.02 eV. No other reconstruction was tried, whatever the real face does.", "method": {"r²SCAN+rVV10": "Plane-wave PAW in the DFT code, with a cutoff of 570 eV (the middle of a smooth one), 3 × 3 k-points centred on Γ, Gaussian smearing of 0.15 eV extrapolated to zero, and a dipole correction. Spin is collinear, with a free moment. Each site and saddle is converged to 0.03 eV/Å on DFT's own forces, and each saddle's DFT curvature along its path is negative or nearly zero, unless a doubt says otherwise. Forces had an SCF tolerance of 1e-6 eV an atom, which is looser than the default. Each energy had the default, and the program's search for lower electronic states.", "PBEsol": "Converged in the same way at its own lattice constant (-0.1%), with a cutoff of 420 eV. Its points began at r²SCAN+rVV10's, and it had no search of its own for other sites or paths.", "RPBE": "Converged in the same way at its own lattice constant (+1.4%), with a cutoff of 420 eV. Its points began at r²SCAN+rVV10's, and it had no search of its own for other sites or paths.", "search": "The learned potential PET-MAD-S v1.6.0, corrected to this case's 53 r²SCAN+rVV10 points, proposed the structures. From 22 unlike places it found 10 sites and traced 10 paths between sites, and 3 exchanges with one surface atom, of which DFT followed the lowest if it came within about 0.6 eV of the hops. Every energy here is DFT's, but which sites a saddle joins, and the stability of each point in other directions, rest on that corrected potential.", "left_out": "The energies have no zero-point or thermal part, and no spin–orbit coupling. The cell is neutral, and the surface has no defects but those named."}, "known_errors": ["Against 5 measured barriers along steps, r²SCAN+rVV10's median error is 35% (0.27 eV), and against 10 measured Ehrlich–Schwoebel barriers it is 0.15 eV (120% of their mean size), with 0.68 eV the worst. PBEsol's are 39% and 136%, and RPBE's 30% and 98%. Always guessing the median measured value would err by 18% and 0.05 eV (44%), so both miss our marks. It was noticed afterwards that one measured descent probably counts from a trap at the step's brink. Counted so, r²SCAN+rVV10's median error falls to 0.10 eV (85%), which still misses. Real steps have kinks, at which descent can be easier. On flat faces, mostly of metals, r²SCAN+rVV10's barriers have a median error of 26% against 87 measurements, which misses our mark of 20%.", "Against 26 measured adsorption energies of metal atoms, nearly all on metals, r²SCAN+rVV10's median error is 26% (0.53 eV; always guessing the measured median gives 15%), and it binds too strongly in 21. That misses our mark of 10%.", "A harder search from other starts, begun on another potential, was made for 7 random cases of this sort (1 slower one had not ended, and may do worse). It changed none of 27 barriers by over 0.03 eV, and 1 more had a value in only one of the searches. Rearranged structures are only met by chance, and it met one over 0.1 eV below the usual search's lowest in none of those cases.", "In 4 random cases at steps, one more layer with a finer k-mesh and more vacuum changed barriers by a mean of 0.02 eV (4% of their mean size) and at most 0.05 eV, and adsorption energies by a mean of 0.01 eV (1% or less of their mean size) and at most 0.01 eV. It changed one case's Ehrlich–Schwoebel barriers by more, from +0.09 to -0.06 eV by a hop, and from -0.07 to -0.16 by exchange. Wider terraces weren't tried. "], "meanings": "An adsorption energy is from the clean slab and the free atom, and is negative where the atom binds. The terrace's hop runs along the step, between the first and second rows behind the edge's own. A barrier for descending counts from the lowest site at the brink, or from the terrace's if the brink has none. An Ehrlich–Schwoebel barrier is the descent's saddle less that of the terrace's hop. In an exchange the adatom takes the place of an atom of the edge, and pushes it out to the step's foot. Exchange on the terrace and along the foot isn't covered, though on some (100) faces it is the terrace's easier move.", "doubts": ["Some of these results are doubtful; see the notes after them."], "energies_eV": {"barrier for hopping on the terrace": {"r²SCAN+rVV10": 0.309, "RPBE": 0.298}, "barrier for hopping along the step's foot": {"r²SCAN+rVV10": 1.089, "PBEsol": 1.212, "RPBE": 0.949}, "barrier for descending by a hop": {"r²SCAN+rVV10": 1.602, "PBEsol": 1.584, "RPBE": 1.365}, "Ehrlich–Schwoebel barrier, by a hop": {"r²SCAN+rVV10": 1.274, "PBEsol": 1.15, "RPBE": 0.968}, "barrier for descending by exchange": {"r²SCAN+rVV10": 0.556, "PBEsol": 0.574, "RPBE": 0.599}, "Ehrlich–Schwoebel barrier, by exchange": {"r²SCAN+rVV10": 0.227, "PBEsol": 0.14, "RPBE": 0.201}, "adsorption energy at the step's foot": {"r²SCAN+rVV10": -6.197, "PBEsol": -6.949, "RPBE": -5.296}, "adsorption energy in the rearranged structure": {"r²SCAN+rVV10": -8.09}}, "agreement_between_methods": ["The barrier for hopping along the step's foot spans 0.263 eV among these 3 methods, or 24% of their mean size.", "The adsorption energy at the step's foot spans 1.653 eV among these 3 methods, or 27% of their mean size.", "Of descent by a hop and descent by exchange, descent by exchange is lower in r²SCAN+rVV10, PBEsol and RPBE.", "They agree on the sign of each energy that more than one of them gives."], "sites_and_saddles_in_r²SCAN+rVV10": {"terrace site": {"nearest_neighbours_A": "2 Ir at 2.45, 1 Ir at 2.46", "distance_beyond_the_edge's_row_A": -3.81, "height_over_the_edge's_row_A": 1.89, "most_displaced_atom_of_the_slab": "Ir, by 0.19 Å", "adatom's_Bader_charge_e": -0.08, "adatom's_Hirshfeld_moment_muB": 1.18, "cell's_moment_muB": 3.11, "change_in_the_work_function_eV": -0.29, "atoms_around_the_adatom_A": "Ir 0.00 0.00 0.00; Ir -1.46 -0.50 -1.90; Ir 1.46 -0.52 -1.90; Ir -0.02 1.97 -1.47; Ir 2.69 1.83 -1.56; Ir 0.00 -2.77 -2.35; Ir -2.78 1.80 -1.56; Ir -0.01 0.70 -3.94"}, "saddle on the terrace": {"energy_over_the_terrace_site_eV": 0.309, "nearest_neighbours_A": "1 Ir at 2.40, 1 Ir at 2.41", "distance_beyond_the_edge's_row_A": -3.43, "height_over_the_edge's_row_A": 1.98, "most_displaced_atom_of_the_slab": "Ir, by 0.16 Å", "adatom's_Bader_charge_e": -0.08, "adatom's_Hirshfeld_moment_muB": 1.29, "cell's_moment_muB": 2.36, "change_in_the_work_function_eV": -0.31, "adatom's_rough_share_of_the_motion_along_the_path": 0.93, "atoms_around_the_adatom_A": "Ir 0.00 0.00 0.00; Ir -0.76 -0.89 -2.10; Ir 0.71 1.60 -1.66; Ir 2.02 -0.79 -2.05; Ir -2.04 1.42 -1.65; Ir 0.68 -3.12 -2.51; Ir 3.39 1.48 -1.72; Ir -3.43 -0.81 -2.10; Bi -0.67 4.02 -0.82; Ir 0.68 0.35 -4.11"}, "site at the brink": {"energy_over_the_terrace_site_eV": -0.019, "nearest_neighbours_A": "2 Ir at 2.45, 1 Ir at 2.54", "distance_beyond_the_edge's_row_A": -1.69, "height_over_the_edge's_row_A": 1.99, "most_displaced_atom_of_the_slab": "Bi, by 0.17 Å", "adatom's_Bader_charge_e": -0.15, "adatom's_Hirshfeld_moment_muB": 0.49, "cell's_moment_muB": 0.57, "change_in_the_work_function_eV": -0.32, "atoms_around_the_adatom_A": "Ir 0.00 0.00 0.00; Ir 1.43 -0.28 -1.97; Ir -1.43 -0.28 -1.97; Ir 0.00 1.95 -1.63; Ir 0.00 -2.53 -2.42; Bi -2.75 2.34 -1.16; Bi 2.75 2.34 -1.16; Ir 0.00 0.97 -4.03"}, "saddle of the descent by a hop": {"energy_over_the_terrace_site_eV": 1.583, "nearest_neighbours_A": "1 Ir at 2.30, 1 Bi at 2.64", "distance_beyond_the_edge's_row_A": 0.82, "height_over_the_edge's_row_A": 2.06, "most_displaced_atom_of_the_slab": "Bi, by 0.14 Å", "adatom's_Bader_charge_e": -0.3, "adatom's_Hirshfeld_moment_muB": 0.73, "cell's_moment_muB": 0.7, "change_in_the_work_function_eV": -0.08, "adatom's_rough_share_of_the_motion_along_the_path": 0.99, "atoms_around_the_adatom_A": "Ir 0.00 0.00 0.00; Ir -0.76 -0.43 -2.13; Bi 2.10 -0.26 -1.58; Ir 0.58 -2.70 -2.54; Bi -3.49 -0.25 -1.59; Ir 0.60 0.85 -4.05"}, "saddle of the descent by exchange": {"energy_over_the_terrace_site_eV": 0.537, "nearest_neighbours_A": "1 Ir at 2.41, 2 Ir at 2.42", "distance_beyond_the_edge's_row_A": -1.1, "height_over_the_edge's_row_A": 1.55, "most_displaced_atom_of_the_slab": "Ir, by 0.72 Å", "adatom's_Bader_charge_e": -0.18, "adatom's_Hirshfeld_moment_muB": 0.72, "cell's_moment_muB": 1.23, "change_in_the_work_function_eV": -0.07, "adatom's_rough_share_of_the_motion_along_the_path": 0.37, "atoms_around_the_adatom_A": "Ir 0.00 0.00 0.00; Ir 0.00 2.07 -1.23; Ir 1.48 -0.98 -1.64; Ir -1.48 -0.98 -1.64; Bi 2.76 1.63 -0.84; Bi -2.77 1.63 -0.84; Ir 0.00 0.32 -3.59; Ir 0.00 -3.19 -2.09"}, "site at the step's foot": {"nearest_neighbours_A": "2 Ir at 2.51, 1 Ir at 2.56, 1 Ir at 2.71, 1 Bi at 2.88", "distance_beyond_the_edge's_row_A": 2.38, "height_over_the_edge's_row_A": -0.07, "most_displaced_atom_of_the_slab": "Bi, by 0.28 Å", "adatom's_Bader_charge_e": -0.17, "adatom's_Hirshfeld_moment_muB": 0.14, "cell's_moment_muB": 1.31, "change_in_the_work_function_eV": -0.07, "atoms_around_the_adatom_A": "Ir 0.00 0.00 0.00; Ir 1.17 1.27 -1.81; Ir 1.00 -2.28 -0.34; Ir -0.22 -1.07 -2.31; Ir -1.58 1.21 -1.84; Bi -1.80 -2.21 0.37; Ir 2.53 -1.06 -2.24; Ir -2.94 -1.07 -2.22; Ir -0.22 3.56 -1.48"}, "saddle along the step's foot": {"energy_over_the_terrace_site_eV": 0.169, "nearest_neighbours_A": "2 Ir at 2.41", "distance_beyond_the_edge's_row_A": 4.43, "height_over_the_edge's_row_A": -0.23, "most_displaced_atom_of_the_slab": "Ir, by 0.13 Å", "adatom's_Bader_charge_e": -0.09, "adatom's_Hirshfeld_moment_muB": 1.23, "cell's_moment_muB": 1.6, "change_in_the_work_function_eV": -0.21, "adatom's_rough_share_of_the_motion_along_the_path": 0.94, "atoms_around_the_adatom_A": "Ir 0.00 0.00 0.00; Ir 0.72 1.60 -1.65; Ir -0.77 -0.89 -2.10; Ir 2.01 -0.78 -2.04; Ir -2.02 1.48 -1.64; Ir 0.67 -3.12 -2.45; Ir 3.41 1.50 -1.70; Ir -3.43 -0.78 -2.10; Ir -0.69 3.85 -1.30; Ir 0.67 0.34 -4.13"}, "rearranged structure": {"energy_over_the_terrace_site_eV": -2.812, "nearest_neighbours_A": "1 Ir at 2.59, 1 Ir at 2.60, 2 Ir at 2.65, 1 Ir at 2.66, 1 Ir at 2.67, 1 Ir at 2.72, 1 Bi at 2.88", "distance_beyond_the_edge's_row_A": -0.01, "height_over_the_edge's_row_A": 0.01, "most_displaced_atom_of_the_slab": "Bi, by 2.64 Å, with its neighbours 1 Ir at 2.83, 1 Ir at 2.84, 1 Ir at 2.85, 1 Ir at 2.86, 1 Ir at 2.88 Å", "adatom's_Bader_charge_e": -0.16, "adatom's_Hirshfeld_moment_muB": 0.0, "change_in_the_work_function_eV": 0.03, "atoms_around_the_adatom_A": "Ir 0.00 0.00 0.00; Ir 2.59 0.00 0.00; Ir -0.02 -1.05 -2.39; Ir -1.38 -2.23 -0.37; Ir 1.34 -2.25 -0.37; Ir -2.66 0.00 0.03; Ir 1.36 1.33 -1.87; Ir -1.39 1.29 -1.96; Bi -1.36 2.45 0.66; Ir 2.70 -1.04 -2.36; Ir -2.75 -1.03 -2.36; Ir 0.00 3.61 -1.53"}}, "clean_surface": {"work_function_eV": {"r²SCAN+rVV10": 4.93, "PBEsol": 4.91, "RPBE": 4.65}}, "free_atom": {"moment_muB": {"r²SCAN+rVV10": 3.0, "PBEsol": 3.0, "RPBE": 3.0}}, "notes_on_the_results": {"doubts": ["The search met a structure in which the atom has gone beneath the surface, or displaced or reacted with its atoms, and which is 1.89 eV lower in r²SCAN+rVV10. So any barriers are those of a metastable adatom, and the barrier to that structure, which wasn't calculated, may be lower.", "In r²SCAN+rVV10 a path between sites leads down into a rearranged structure, on the corrected potential. It wasn't counted as a hop, so the atom may well sink or react before it hops, and no rates are given."]}, "run_times": ["r²SCAN+rVV10 relaxation of a bulk metal in the DFT code (1 atoms): 12 s on 8 vCPUs (AMD EPYC).", "r²SCAN+rVV10 relaxation of a clean slab (96 atoms): 5,628 s on 16 vCPUs (Intel Xeon).", "search for sites and paths on the learned potential PET-MAD-S v1.6.0 (97 atoms): 876 s on 8 vCPUs (AMD EPYC).", "r²SCAN+rVV10 single points that steer the search in the DFT code, 13 runs (97 atoms): 469 to 1,331 s each on 16 vCPUs (AMD EPYC, Intel Xeon).", "search for sites and paths on the learned potential PET-MAD-S v1.6.0, corrected to the DFT points so far, 5 runs (97 atoms): 387 to 914 s each on 8 vCPUs (AMD EPYC, Intel Xeon).", "r²SCAN+rVV10 points that settle a minimum, and its search for lower states, in the DFT code, 3 runs (97 atoms): 1,589 to 3,089 s each on 16 vCPUs (AMD EPYC, Intel Xeon).", "r²SCAN+rVV10 points that settle a saddle, and its search for lower states, in the DFT code, 6 runs (97 atoms): 93 to 138 s each on one H100.", "r²SCAN+rVV10 points that settle a minimum, and its search for lower states, in the DFT code (97 atoms): 104 s on one H100.", "r²SCAN+rVV10 single point of a clean slab, with the search for lower states, in the DFT code (96 atoms): 4,194 s on 16 vCPUs (Intel Xeon).", "r²SCAN+rVV10 states of a free atom in the DFT code (1 atoms): 242 s on 8 vCPUs (AMD EPYC).", "r²SCAN+rVV10 single points for the adatom's vibrations in the DFT code, 3 runs (97 atoms): 1,198 to 2,750 s each on 16 vCPUs (AMD EPYC, Intel Xeon 6975P-C).", "r²SCAN+rVV10 single points for the adatom's vibrations in the DFT code, 3 runs (97 atoms): 70 to 87 s each on one H100.", "PBEsol relaxation of a bulk metal in the DFT code (1 atoms): 8 s on 8 vCPUs (AMD EPYC).", "PBEsol relaxation of a clean slab, 2 runs (96 atoms): 146 to 667 s each on 16 vCPUs (AMD EPYC, AMD EPYC 9755).", "PBEsol single point of a clean slab, with the search for lower states, in the DFT code (96 atoms): 431 s on 16 vCPUs (AMD EPYC).", "PBEsol states of a free atom in the DFT code (1 atoms): 30 s on 8 vCPUs (AMD EPYC).", "PBEsol points that settle a minimum, and its search for lower states, in the DFT code, 3 runs (97 atoms): 825 to 1,566 s each on 16 vCPUs (Intel Xeon).", "PBEsol points that settle a saddle, and its search for lower states, in the DFT code, 5 runs (97 atoms): 55 to 66 s each on one H100.", "RPBE relaxation of a bulk metal in the DFT code (1 atoms): 9 s on 8 vCPUs (AMD EPYC).", "RPBE relaxation of a clean slab, 2 runs (96 atoms): 114 to 1,171 s each on 16 vCPUs (Intel Xeon 6975P-C, Intel Xeon Platinum 8488C).", "RPBE single point of a clean slab, with the search for lower states, in the DFT code (96 atoms): 630 s on 16 vCPUs (AMD EPYC).", "RPBE states of a free atom in the DFT code (1 atoms): 49 s on 8 vCPUs (AMD EPYC).", "RPBE points that settle a minimum, and its search for lower states, in the DFT code, 3 runs (97 atoms): 1,517 to 1,924 s each on 16 vCPUs (Intel Xeon).", "RPBE points that settle a saddle, and its search for lower states, in the DFT code, 5 runs (97 atoms): 54 to 67 s each on one H100."]}